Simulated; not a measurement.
{"material": "monolayer α-In₂Se₃ (tetrahedral In down) on Ru(10-11)", "family": "contacts to monolayer semiconductors", "design": {"channel": "tetra-down-In2Se3", "contact": "Ru", "face": "(10-11)"}, "system": "monolayer α-In₂Se₃ (tetrahedral In down) on Ru(10-11)", "channel": "α-In₂Se₃ (tetrahedral In down)", "contact": "Ru", "contact_structure": "hcp", "contact_face": "(10-11)", "method": "One unstrained sheet on a slab of the contact, relaxed in r²SCAN+rVV10 by our DFT code, with 0.1 eV of Gaussian smearing, from a structure that the learned potential PET-MAD had chosen and relaxed. The free sheet's HSE06 band edges, with spin–orbit shifts from r²SCAN in VASP, are placed by the electrostatic potential at the sheet's innermost atoms. The values are the cells' weighted mean.", "check_against_measurements": {"summary": "Against published spectra of 18 monolayers on clean conductors (such as those of Bruix et al.), hole barriers were 0.20 eV off (root mean square, and 0.64 at worst), and the change from one channel to another 0.13 eV off, while three monolayer transistors' electron barriers (Xing et al. and Liu et al.) were 0.16 to 0.63 eV under the calculated ones. The change from one contact to another is much less sure: in those spectra it was 0.23 eV off, no better than predicting no change (0.20), and in devices, mostly of thicker flakes that were calculated as one sheet, it was 0.34 eV off against 0.42, a gain that rests on one laboratory's series, with only 5 of 14 large calculated changes measured at half their size or more. One more measured contact gave no result, as its relaxation didn't settle. A later comparison, with one spectrum each of MoSSe, WSSe, PtTe₂, phosphorene, arsenene and PbI₂ (such as that of Sakano et al.), was worse: their hole barriers were 0.38 eV off (0.73 for phosphorene), and a change of channel 0.41 eV, against 0.73 for predicting none. Beyond those, only the dichalcogenides of Mo and W, PtSe₂, InSe and GaSe were compared. The other properties, the metallic compounds and most of the other contacts weren't.", "properties": {"electron barrier": {"bar": "missed, with an error of 0.23 eV in a change of contact in spectra, against 0.20 for predicting no change, though it met the bar in devices and, over all the spectra, for a change of channel", "least_change_taken_as_resolved": "0.45 eV"}, "hole barrier": {"bar": "missed, with an error of 0.23 eV in a change of contact in spectra, against 0.20 for predicting no change, though it met the bar in devices and, over all the spectra, for a change of channel", "least_change_taken_as_resolved": "0.45 eV"}}, "failed": {"a barrier's change between two contacts, against spectra": "an error in a change of 0.23 eV, against a bar of 0.40 and 0.20 for predicting no change, though it beat that against devices"}}, "limits": "This is an ideal, clean and static contact to an undoped sheet, unlike a metal that is evaporated straight onto one. The free sheet's edges are moved rigidly, which leaves out the contact's screening of the gap and the mixing of their states. Barriers read from transistors can be far lower. Only pure Fe, Co and Ni have spin, and no charge density wave is looked for. The sheet can shift one thin slab's work function by up to about 0.3 eV.", "notes": ["a spacing that is marked as unreliable counted the atoms within 0.9 Å of the sheet's lowest, and the one beside it is of its whole lowest plane", "its edges are moved with the potential at its middle, so once carriers enter a band that lies on one side, the barriers can be off by about 0.3 eV"], "caution": "Some of these results are doubtful; see the notes after them.", "definitions": "The electron barrier is the sheet's conduction edge less the Fermi level, and the hole barrier the Fermi level less its valence edge. The spacing is between the two facing planes of atoms. The work of separation parts the two without letting either relax.", "free_sheet": {"structure": "α", "lattice_A": [4.028, 4.028], "ionisation_energy_eV": 5.498, "electron_affinity_eV": 3.96}, "values": {"electron_barrier_eV": 0.35, "hole_barrier_eV": 1.187, "work_function_of_slab_underside_eV": 5.119, "vacuum_level_change_on_adding_sheet_eV": 0.233, "rigid_work_of_separation_J_per_m2": 3.507, "spacing_between_outer_planes_A": 1.917}, "cells": [{"contact_thickness": "10 planes", "contact_strains": [-0.0041, -0.0413], "area_A2": 112.4, "weight": 0.5, "values": {"electron_barrier_eV": 0.35, "hole_barrier_eV": 1.187, "work_function_of_slab_underside_eV": 5.129, "vacuum_level_change_on_adding_sheet_eV": 0.226, "rigid_work_of_separation_J_per_m2": 3.507, "spacing_between_outer_planes_A": 1.921}, "largest_force_eV_per_A": 0.036, "structure_from_learned_potential": {"cell_A": [[-8.056, 0.0, 0.0], [4.028, -13.953, 0.0], [0.0, 0.0, 32.165]], "symbols": ["Se", "In", "Se", "In", "Se", "Se", "In", "Se", "In", "Se", "Se", "In", "Se", "In", "Se", "Se", "In", "Se", "In", "Se", "Se", "In", "Se", "In", "Se", "Se", "In", "Se", "In", "Se", "Se", "In", "Se", "In", "Se", "Se", "In", "Se", "In", "Se", "Ru", "Ru", "Ru", "Ru", "Ru", "Ru", "Ru", "Ru", "Ru", "Ru", "Ru", "Ru", "Ru", "Ru", "Ru", "Ru", "Ru", "Ru", "Ru", "Ru", "Ru", "Ru", "Ru", "Ru", "Ru", "Ru", "Ru", "Ru", "Ru", "Ru", "Ru", "Ru", "Ru", "Ru", "Ru", "Ru", "Ru", "Ru", "Ru", "Ru", "Ru", "Ru", "Ru", "Ru", "Ru", "Ru", "Ru", "Ru", "Ru", "Ru", "Ru", "Ru", "Ru", "Ru", "Ru", "Ru", "Ru", "Ru", "Ru", "Ru", "Ru", "Ru", "Ru", "Ru", "Ru", "Ru", "Ru", "Ru", "Ru", "Ru", "Ru", "Ru", "Ru", "Ru", "Ru", "Ru", "Ru", "Ru", "Ru", "Ru", "Ru", "Ru", "Ru", "Ru", "Ru", "Ru", "Ru", "Ru", "Ru", "Ru"], "positions_A": [[-2.652, -16.8, 17.218], [-3.611, -14.495, 19.316], [-3.213, -12.979, 21.466], [-1.11, -13.815, 23.145], [-3.012, -15.087, 24.598], [-5.414, -13.085, 17.426], [-6.592, -10.999, 19.423], [-5.416, -9.388, 21.39], [-3.1, -10.442, 22.547], [-4.748, -11.572, 24.524], [-6.917, -8.475, 17.457], [-7.532, -5.533, 18.99], [-7.474, -5.928, 21.786], [-5.154, -6.852, 22.954], [-6.794, -7.994, 24.874], [0.931, -16.708, 17.872], [0.198, -14.758, 19.541], [1.007, -13.074, 21.321], [2.993, -13.939, 23.301], [0.856, -14.773, 24.764], [-1.481, -13.418, 17.976], [-1.133, -10.691, 17.799], [-1.428, -9.613, 20.354], [1.31, -10.261, 23.576], [-1.01, -11.313, 24.097], [-3.928, -9.83, 17.72], [-3.111, -7.876, 19.325], [-3.406, -5.915, 20.997], [-0.839, -6.849, 23.823], [-3.036, -8.155, 24.048], [-5.135, -6.061, 17.084], [-4.932, -4.318, 19.535], [-5.429, -2.238, 21.122], [-2.986, -3.279, 23.961], [-5.113, -4.623, 24.475], [-1.569, -6.404, 17.525], [-0.871, -3.098, 19.344], [-1.426, -2.549, 21.935], [0.723, -3.498, 23.404], [-1.029, -4.593, 25.165], [-2.686, -9.432, 15.609], [-3.97, -4.689, 15.518], [-5.376, -0.066, 15.588], [-0.024, -9.448, 15.602], [-1.354, -4.754, 15.594], [-2.709, -0.061, 15.55], [2.689, -9.41, 15.794], [1.337, -4.75, 15.639], [-0.004, -0.074, 15.556], [-2.686, -11.897, 15.202], [-4.02, -7.271, 15.207], [-5.366, -2.547, 15.201], [-0.015, -11.894, 15.221], [-1.356, -7.283, 15.241], [-2.669, -2.547, 15.319], [2.684, -11.844, 15.243], [1.343, -7.255, 15.26], [-0.013, -2.58, 15.231], [-4.028, -10.379, 13.54], [-5.37, -5.728, 13.54], [-6.713, -1.078, 13.54], [-1.343, -10.379, 13.54], [-2.685, -5.728, 13.54], [-4.028, -1.078, 13.54], [1.343, -10.379, 13.54], [0.0, -5.728, 13.54], [-1.343, -1.078, 13.54], [-4.028, -12.884, 13.198], [-5.37, -8.234, 13.198], [-6.713, -3.582, 13.198], [-1.343, -12.884, 13.198], [-2.685, -8.234, 13.198], [-4.028, -3.582, 13.198], [1.343, -12.884, 13.198], [0.0, -8.234, 13.198], [-1.343, -3.582, 13.198], [2.685, -11.457, 11.435], [1.343, -6.806, 11.435], [0.0, -2.155, 11.435], [-2.685, -11.457, 11.435], [-4.028, -6.806, 11.435], [-5.37, -2.155, 11.435], [0.0, -11.457, 11.435], [-1.343, -6.806, 11.435], [-2.685, -2.155, 11.435], [-1.343, -0.009, 11.094], [1.343, -9.311, 11.094], [0.0, -4.66, 11.094], [-6.713, -0.009, 11.094], [-4.028, -9.311, 11.094], [-5.37, -4.66, 11.094], [-4.028, -0.009, 11.094], [-1.343, -9.311, 11.094], [-2.685, -4.66, 11.094], [1.343, -12.534, 9.327], [0.0, -7.883, 9.327], [-1.343, -3.232, 9.327], [-4.028, -12.534, 9.327], [-5.37, -7.883, 9.327], [-6.713, -3.232, 9.327], [-1.343, -12.534, 9.327], [-2.685, -7.883, 9.327], [-4.028, -3.232, 9.327], [-2.685, -1.086, 9.007], [0.0, -10.388, 9.007], [-1.343, -5.738, 9.007], [0.0, -1.086, 9.007], [2.685, -10.388, 9.007], [1.343, -5.738, 9.007], [-5.37, -1.086, 9.007], [-2.685, -10.388, 9.007], [-4.028, -5.738, 9.007], [0.0, -13.612, 7.276], [-1.343, -8.961, 7.276], [-2.685, -4.31, 7.276], [2.685, -13.612, 7.276], [1.343, -8.961, 7.276], [0.0, -4.31, 7.276], [-2.685, -13.612, 7.276], [-4.028, -8.961, 7.276], [-5.37, -4.31, 7.276], [-4.028, -2.164, 7.0], [-1.343, -11.466, 7.0], [-2.685, -6.815, 7.0], [-1.343, -2.164, 7.0], [1.343, -11.466, 7.0], [0.0, -6.815, 7.0], [-6.713, -2.164, 7.0], [-4.028, -11.466, 7.0], [-5.37, -6.815, 7.0]]}, "structure_after_dft": {"cell_A": [[-8.056, 0.0, 0.0], [4.028, -13.953, 0.0], [0.0, 0.0, 32.165]], "symbols": ["Se", "In", "Se", "In", "Se", "Se", "In", "Se", "In", "Se", "Se", "In", "Se", "In", "Se", "Se", "In", "Se", "In", "Se", "Se", "In", "Se", "In", "Se", "Se", "In", "Se", "In", "Se", "Se", "In", "Se", "In", "Se", "Se", "In", "Se", "In", "Se", "Ru", "Ru", "Ru", "Ru", "Ru", "Ru", "Ru", "Ru", "Ru", "Ru", "Ru", "Ru", "Ru", "Ru", "Ru", "Ru", "Ru", "Ru", "Ru", "Ru", "Ru", "Ru", "Ru", "Ru", "Ru", "Ru", "Ru", "Ru", "Ru", "Ru", "Ru", "Ru", "Ru", "Ru", "Ru", "Ru", "Ru", "Ru", "Ru", "Ru", "Ru", "Ru", "Ru", "Ru", "Ru", "Ru", "Ru", "Ru", "Ru", "Ru", "Ru", "Ru", "Ru", "Ru", "Ru", "Ru", "Ru", "Ru", "Ru", "Ru", "Ru", "Ru", "Ru", "Ru", "Ru", "Ru", "Ru", "Ru", "Ru", "Ru", "Ru", "Ru", "Ru", "Ru", "Ru", "Ru", "Ru", "Ru", "Ru", "Ru", "Ru", "Ru", "Ru", "Ru", "Ru", "Ru", "Ru", "Ru", "Ru", "Ru"], "positions_A": [[-2.701, -16.817, 17.226], [-3.666, -14.594, 19.395], [-3.148, -12.931, 21.392], [-1.049, -13.815, 23.068], [-2.925, -15.061, 24.553], [-5.433, -13.068, 17.398], [-6.668, -10.951, 19.468], [-5.408, -9.345, 21.307], [-3.064, -10.391, 22.478], [-4.716, -11.523, 24.441], [-6.886, -8.513, 17.434], [-7.56, -5.527, 19.047], [-7.443, -5.909, 21.804], [-5.101, -6.817, 22.954], [-6.767, -8.007, 24.836], [0.856, -16.745, 17.817], [0.158, -14.705, 19.4], [1.025, -13.082, 21.224], [3.092, -13.907, 23.246], [0.928, -14.695, 24.71], [-1.649, -13.417, 17.939], [-1.079, -10.728, 17.739], [-1.407, -9.559, 20.313], [1.311, -10.256, 23.49], [-0.988, -11.31, 24.024], [-3.911, -9.866, 17.689], [-3.153, -7.849, 19.307], [-3.342, -5.858, 20.999], [-0.82, -6.808, 23.85], [-3.007, -8.139, 24.03], [-5.128, -6.067, 17.076], [-4.972, -4.341, 19.57], [-5.494, -2.171, 21.024], [-2.908, -3.223, 23.966], [-5.049, -4.559, 24.419], [-1.57, -6.354, 17.522], [-0.983, -3.148, 19.328], [-1.395, -2.495, 21.919], [0.789, -3.455, 23.336], [-0.947, -4.528, 25.158], [-2.681, -9.377, 15.599], [-3.956, -4.666, 15.535], [-5.375, -0.033, 15.536], [-0.036, -9.391, 15.585], [-1.349, -4.71, 15.59], [-2.708, -0.042, 15.548], [2.709, -9.395, 15.752], [1.329, -4.736, 15.645], [-0.008, -0.04, 15.532], [-2.684, -11.853, 15.201], [-4.014, -7.234, 15.211], [-5.382, -2.533, 15.209], [-0.014, -11.85, 15.202], [-1.351, -7.22, 15.226], [-2.674, -2.533, 15.286], [2.678, -11.834, 15.223], [1.338, -7.246, 15.248], [0.008, -2.559, 15.216], [-4.028, -10.379, 13.548], [-5.37, -5.728, 13.548], [-6.713, -1.078, 13.548], [-1.343, -10.379, 13.548], [-2.685, -5.728, 13.548], [-4.028, -1.078, 13.548], [1.343, -10.379, 13.548], [0.0, -5.728, 13.548], [-1.343, -1.078, 13.548], [-4.028, -12.884, 13.191], [-5.37, -8.234, 13.191], [-6.713, -3.582, 13.191], [-1.343, -12.884, 13.191], [-2.685, -8.234, 13.191], [-4.028, -3.582, 13.191], [1.343, -12.884, 13.191], [0.0, -8.234, 13.191], [-1.343, -3.582, 13.191], [2.685, -11.457, 11.445], [1.343, -6.806, 11.445], [0.0, -2.155, 11.445], [-2.685, -11.457, 11.445], [-4.028, -6.806, 11.445], [-5.37, -2.155, 11.445], [0.0, -11.457, 11.445], [-1.343, -6.806, 11.445], [-2.685, -2.155, 11.445], [-1.343, -0.009, 11.106], [1.343, -9.311, 11.106], [0.0, -4.66, 11.106], [-6.713, -0.009, 11.106], [-4.028, -9.311, 11.106], [-5.37, -4.66, 11.106], [-4.028, -0.009, 11.106], [-1.343, -9.311, 11.106], [-2.685, -4.66, 11.106], [1.343, -12.534, 9.356], [0.0, -7.883, 9.356], [-1.343, -3.232, 9.356], [-4.028, -12.534, 9.356], [-5.37, -7.883, 9.356], [-6.713, -3.232, 9.356], [-1.343, -12.534, 9.356], [-2.685, -7.883, 9.356], [-4.028, -3.232, 9.356], [-2.685, -1.086, 9.012], [0.0, -10.388, 9.012], [-1.343, -5.738, 9.012], [0.0, -1.086, 9.012], [2.685, -10.388, 9.012], [1.343, -5.738, 9.012], [-5.37, -1.086, 9.012], [-2.685, -10.388, 9.012], [-4.028, -5.738, 9.012], [0.0, -13.612, 7.323], [-1.343, -8.961, 7.323], [-2.685, -4.31, 7.323], [2.685, -13.612, 7.323], [1.343, -8.961, 7.323], [0.0, -4.31, 7.323], [-2.685, -13.612, 7.323], [-4.028, -8.961, 7.323], [-5.37, -4.31, 7.323], [-4.028, -2.164, 7.028], [-1.343, -11.466, 7.028], [-2.685, -6.815, 7.028], [-1.343, -2.164, 7.028], [1.343, -11.466, 7.028], [0.0, -6.815, 7.028], [-6.713, -2.164, 7.028], [-4.028, -11.466, 7.028], [-5.37, -6.815, 7.028]]}}, {"contact_thickness": "12 planes", "contact_strains": [-0.0041, -0.0413], "area_A2": 112.4, "weight": 0.5, "values": {"electron_barrier_eV": 0.35, "hole_barrier_eV": 1.187, "work_function_of_slab_underside_eV": 5.108, "vacuum_level_change_on_adding_sheet_eV": 0.24, "rigid_work_of_separation_J_per_m2": 3.507, "spacing_between_outer_planes_A": 1.912}, "largest_force_eV_per_A": 0.028, "structure_from_learned_potential": {"cell_A": [[-8.056, 0.0, 0.0], [4.028, -13.953, 0.0], [0.0, 0.0, 34.202]], "symbols": ["Se", "In", "Se", "In", "Se", "Se", "In", "Se", "In", "Se", "Se", "In", "Se", "In", "Se", "Se", "In", "Se", "In", "Se", "Se", "In", "Se", "In", "Se", "Se", "In", "Se", "In", "Se", "Se", "In", "Se", "In", "Se", "Se", "In", "Se", "In", "Se", "Ru", "Ru", "Ru", "Ru", "Ru", "Ru", "Ru", "Ru", "Ru", "Ru", "Ru", "Ru", "Ru", "Ru", "Ru", "Ru", "Ru", "Ru", "Ru", "Ru", "Ru", "Ru", "Ru", "Ru", "Ru", "Ru", "Ru", "Ru", "Ru", "Ru", "Ru", "Ru", "Ru", "Ru", "Ru", "Ru", "Ru", "Ru", "Ru", "Ru", "Ru", "Ru", "Ru", "Ru", "Ru", "Ru", "Ru", "Ru", "Ru", "Ru", "Ru", "Ru", "Ru", "Ru", "Ru", "Ru", "Ru", "Ru", "Ru", "Ru", "Ru", "Ru", "Ru", "Ru", "Ru", "Ru", "Ru", "Ru", "Ru", "Ru", "Ru", "Ru", "Ru", "Ru", "Ru", "Ru", "Ru", "Ru", "Ru", "Ru", "Ru", "Ru", "Ru", "Ru", "Ru", "Ru", "Ru", "Ru", "Ru", "Ru", "Ru", "Ru", "Ru", "Ru", "Ru", "Ru", "Ru", "Ru", "Ru", "Ru", "Ru", "Ru", "Ru", "Ru", "Ru", "Ru", "Ru", "Ru"], "positions_A": [[-2.629, -16.781, 19.32], [-3.602, -14.523, 21.453], [-3.224, -12.957, 23.559], [-1.18, -13.854, 25.267], [-3.093, -15.091, 26.703], [-5.417, -13.091, 19.518], [-6.534, -11.021, 21.452], [-5.4, -9.392, 23.413], [-3.139, -10.456, 24.682], [-4.839, -11.578, 26.591], [-6.914, -8.487, 19.542], [-7.552, -5.489, 20.938], [-7.483, -5.877, 23.806], [-5.192, -6.823, 25.023], [-6.878, -8.016, 26.865], [0.9, -16.675, 19.976], [0.202, -14.722, 21.634], [0.961, -13.016, 23.403], [2.938, -13.939, 25.336], [0.818, -14.778, 26.836], [-1.515, -13.418, 20.083], [-1.12, -10.697, 19.883], [-1.412, -9.63, 22.431], [1.227, -10.294, 25.585], [-1.065, -11.35, 26.221], [-3.948, -9.853, 19.791], [-3.203, -7.958, 21.55], [-3.395, -5.858, 23.101], [-0.894, -6.799, 25.819], [-3.074, -8.135, 26.104], [-5.113, -6.077, 19.195], [-4.978, -4.293, 21.653], [-5.458, -2.178, 23.228], [-3.041, -3.273, 26.005], [-5.166, -4.606, 26.553], [-1.655, -6.365, 19.617], [-0.918, -3.104, 21.417], [-1.468, -2.524, 23.99], [0.695, -3.474, 25.45], [-1.075, -4.569, 27.202], [-2.693, -9.424, 17.702], [-3.964, -4.69, 17.621], [-5.37, -0.067, 17.689], [-0.034, -9.431, 17.684], [-1.343, -4.739, 17.694], [-2.71, -0.069, 17.657], [2.683, -9.42, 17.855], [1.347, -4.758, 17.772], [0.006, -0.076, 17.661], [-2.684, -11.893, 17.305], [-4.026, -7.269, 17.299], [-5.363, -2.55, 17.296], [-0.007, -11.891, 17.323], [-1.363, -7.267, 17.348], [-2.668, -2.55, 17.418], [2.686, -11.863, 17.332], [1.34, -7.251, 17.357], [-0.003, -2.583, 17.332], [-4.028, -10.379, 15.64], [-5.37, -5.728, 15.64], [-6.713, -1.078, 15.64], [-1.343, -10.379, 15.64], [-2.685, -5.728, 15.64], [-4.028, -1.078, 15.64], [1.343, -10.379, 15.64], [0.0, -5.728, 15.64], [-1.343, -1.078, 15.64], [-4.028, -12.884, 15.296], [-5.37, -8.234, 15.296], [-6.713, -3.582, 15.296], [-1.343, -12.884, 15.296], [-2.685, -8.234, 15.296], [-4.028, -3.582, 15.296], [1.343, -12.884, 15.296], [0.0, -8.234, 15.296], [-1.343, -3.582, 15.296], [2.685, -11.457, 13.533], [1.343, -6.806, 13.533], [0.0, -2.155, 13.533], [-2.685, -11.457, 13.533], [-4.028, -6.806, 13.533], [-5.37, -2.155, 13.533], [0.0, -11.457, 13.533], [-1.343, -6.806, 13.533], [-2.685, -2.155, 13.533], [-1.343, -0.009, 13.184], [1.343, -9.311, 13.184], [0.0, -4.66, 13.184], [-6.713, -0.009, 13.184], [-4.028, -9.311, 13.184], [-5.37, -4.66, 13.184], [-4.028, -0.009, 13.184], [-1.343, -9.311, 13.184], [-2.685, -4.66, 13.184], [1.343, -12.534, 11.442], [0.0, -7.883, 11.442], [-1.343, -3.232, 11.442], [-4.028, -12.534, 11.442], [-5.37, -7.883, 11.442], [-6.713, -3.232, 11.442], [-1.343, -12.534, 11.442], [-2.685, -7.883, 11.442], [-4.028, -3.232, 11.442], [-2.685, -1.086, 11.098], [0.0, -10.388, 11.098], [-1.343, -5.738, 11.098], [0.0, -1.086, 11.098], [2.685, -10.388, 11.098], [1.343, -5.738, 11.098], [-5.37, -1.086, 11.098], [-2.685, -10.388, 11.098], [-4.028, -5.738, 11.098], [0.0, -13.612, 9.326], [-1.343, -8.961, 9.326], [-2.685, -4.31, 9.326], [2.685, -13.612, 9.326], [1.343, -8.961, 9.326], [0.0, -4.31, 9.326], [-2.685, -13.612, 9.326], [-4.028, -8.961, 9.326], [-5.37, -4.31, 9.326], [-4.028, -2.164, 9.007], [-1.343, -11.466, 9.007], [-2.685, -6.815, 9.007], [-1.343, -2.164, 9.007], [1.343, -11.466, 9.007], [0.0, -6.815, 9.007], [-6.713, -2.164, 9.007], [-4.028, -11.466, 9.007], [-5.37, -6.815, 9.007], [-5.37, -0.736, 7.277], [-2.685, -10.038, 7.277], [-4.028, -5.387, 7.277], [-2.685, -0.736, 7.277], [0.0, -10.038, 7.277], [-1.343, -5.387, 7.277], [0.0, -0.736, 7.277], [2.685, -10.038, 7.277], [1.343, -5.387, 7.277], [-5.37, -3.242, 7.0], [-2.685, -12.543, 7.0], [-4.028, -7.892, 7.0], [-2.685, -3.242, 7.0], [0.0, -12.543, 7.0], [-1.343, -7.892, 7.0], [0.0, -3.242, 7.0], [2.685, -12.543, 7.0], [1.343, -7.892, 7.0]]}, "structure_after_dft": {"cell_A": [[-8.056, 0.0, 0.0], [4.028, -13.953, 0.0], [0.0, 0.0, 34.202]], "symbols": ["Se", "In", "Se", "In", "Se", "Se", "In", "Se", "In", "Se", "Se", "In", "Se", "In", "Se", "Se", "In", "Se", "In", "Se", "Se", "In", "Se", "In", "Se", "Se", "In", "Se", "In", "Se", "Se", "In", "Se", "In", "Se", "Se", "In", "Se", "In", "Se", "Ru", "Ru", "Ru", "Ru", "Ru", "Ru", "Ru", "Ru", "Ru", "Ru", "Ru", "Ru", "Ru", "Ru", "Ru", "Ru", "Ru", "Ru", "Ru", "Ru", "Ru", "Ru", "Ru", "Ru", "Ru", "Ru", "Ru", "Ru", "Ru", "Ru", "Ru", "Ru", "Ru", "Ru", "Ru", "Ru", "Ru", "Ru", "Ru", "Ru", "Ru", "Ru", "Ru", "Ru", "Ru", "Ru", "Ru", "Ru", "Ru", "Ru", "Ru", "Ru", "Ru", "Ru", "Ru", "Ru", "Ru", "Ru", "Ru", "Ru", "Ru", "Ru", "Ru", "Ru", "Ru", "Ru", "Ru", "Ru", "Ru", "Ru", "Ru", "Ru", "Ru", "Ru", "Ru", "Ru", "Ru", "Ru", "Ru", "Ru", "Ru", "Ru", "Ru", "Ru", "Ru", "Ru", "Ru", "Ru", "Ru", "Ru", "Ru", "Ru", "Ru", "Ru", "Ru", "Ru", "Ru", "Ru", "Ru", "Ru", "Ru", "Ru", "Ru", "Ru", "Ru", "Ru", "Ru", "Ru"], "positions_A": [[-2.704, -16.818, 19.31], [-3.629, -14.62, 21.514], [-3.148, -12.886, 23.46], [-1.049, -13.764, 25.134], [-2.923, -15.006, 26.625], [-5.439, -13.062, 19.486], [-6.654, -10.924, 21.548], [-5.398, -9.3, 23.376], [-3.053, -10.34, 24.557], [-4.706, -11.47, 26.514], [-6.881, -8.514, 19.52], [-7.555, -5.544, 21.144], [-7.43, -5.872, 23.888], [-5.084, -6.762, 25.042], [-6.756, -7.959, 26.917], [0.851, -16.752, 19.888], [0.201, -14.664, 21.441], [1.034, -13.046, 23.3], [3.095, -13.853, 25.316], [0.934, -14.643, 26.778], [-1.657, -13.396, 20.012], [-1.086, -10.709, 19.835], [-1.4, -9.512, 22.392], [1.319, -10.205, 25.568], [-0.979, -11.263, 26.098], [-3.909, -9.864, 19.768], [-3.195, -7.836, 21.401], [-3.329, -5.823, 23.081], [-0.812, -6.759, 25.934], [-2.997, -8.093, 26.117], [-5.13, -6.069, 19.172], [-4.979, -4.319, 21.661], [-5.466, -2.127, 23.096], [-2.897, -3.171, 26.038], [-5.043, -4.502, 26.496], [-1.567, -6.357, 19.606], [-0.988, -3.16, 21.399], [-1.386, -2.456, 23.988], [0.796, -3.4, 25.411], [-0.937, -4.476, 27.235], [-2.68, -9.379, 17.685], [-3.96, -4.668, 17.632], [-5.372, -0.038, 17.632], [-0.032, -9.39, 17.673], [-1.345, -4.711, 17.692], [-2.708, -0.044, 17.635], [2.711, -9.39, 17.836], [1.332, -4.738, 17.732], [-0.012, -0.046, 17.63], [-2.684, -11.856, 17.289], [-4.014, -7.232, 17.295], [-5.38, -2.532, 17.293], [-0.014, -11.848, 17.286], [-1.352, -7.218, 17.308], [-2.675, -2.54, 17.364], [2.678, -11.836, 17.306], [1.339, -7.245, 17.331], [0.01, -2.561, 17.296], [-4.028, -10.379, 15.627], [-5.37, -5.728, 15.627], [-6.713, -1.078, 15.627], [-1.343, -10.379, 15.627], [-2.685, -5.728, 15.627], [-4.028, -1.078, 15.627], [1.343, -10.379, 15.627], [0.0, -5.728, 15.627], [-1.343, -1.078, 15.627], [-4.028, -12.884, 15.286], [-5.37, -8.234, 15.286], [-6.713, -3.582, 15.286], [-1.343, -12.884, 15.286], [-2.685, -8.234, 15.286], [-4.028, -3.582, 15.286], [1.343, -12.884, 15.286], [0.0, -8.234, 15.286], [-1.343, -3.582, 15.286], [2.685, -11.457, 13.537], [1.343, -6.806, 13.537], [0.0, -2.155, 13.537], [-2.685, -11.457, 13.537], [-4.028, -6.806, 13.537], [-5.37, -2.155, 13.537], [0.0, -11.457, 13.537], [-1.343, -6.806, 13.537], [-2.685, -2.155, 13.537], [-1.343, -0.009, 13.187], [1.343, -9.311, 13.187], [0.0, -4.66, 13.187], [-6.713, -0.009, 13.187], [-4.028, -9.311, 13.187], [-5.37, -4.66, 13.187], [-4.028, -0.009, 13.187], [-1.343, -9.311, 13.187], [-2.685, -4.66, 13.187], [1.343, -12.534, 11.46], [0.0, -7.883, 11.46], [-1.343, -3.232, 11.46], [-4.028, -12.534, 11.46], [-5.37, -7.883, 11.46], [-6.713, -3.232, 11.46], [-1.343, -12.534, 11.46], [-2.685, -7.883, 11.46], [-4.028, -3.232, 11.46], [-2.685, -1.086, 11.113], [0.0, -10.388, 11.113], [-1.343, -5.738, 11.113], [0.0, -1.086, 11.113], [2.685, -10.388, 11.113], [1.343, -5.738, 11.113], [-5.37, -1.086, 11.113], [-2.685, -10.388, 11.113], [-4.028, -5.738, 11.113], [0.0, -13.612, 9.357], [-1.343, -8.961, 9.357], [-2.685, -4.31, 9.357], [2.685, -13.612, 9.357], [1.343, -8.961, 9.357], [0.0, -4.31, 9.357], [-2.685, -13.612, 9.357], [-4.028, -8.961, 9.357], [-5.37, -4.31, 9.357], [-4.028, -2.164, 9.025], [-1.343, -11.466, 9.025], [-2.685, -6.815, 9.025], [-1.343, -2.164, 9.025], [1.343, -11.466, 9.025], [0.0, -6.815, 9.025], [-6.713, -2.164, 9.025], [-4.028, -11.466, 9.025], [-5.37, -6.815, 9.025], [-5.37, -0.736, 7.331], [-2.685, -10.038, 7.331], [-4.028, -5.387, 7.331], [-2.685, -0.736, 7.331], [0.0, -10.038, 7.331], [-1.343, -5.387, 7.331], [0.0, -0.736, 7.331], [2.685, -10.038, 7.331], [1.343, -5.387, 7.331], [-5.37, -3.242, 7.033], [-2.685, -12.543, 7.033], [-4.028, -7.892, 7.033], [-2.685, -3.242, 7.033], [0.0, -12.543, 7.033], [-1.343, -7.892, 7.033], [0.0, -3.242, 7.033], [2.685, -12.543, 7.033], [1.343, -7.892, 7.033]]}}], "notes_on_the_results": {"notes": ["in the first cell, the atoms of the sheet's lowest plane differ in height by 0.9 Å, so the barriers are means over unlike places", "in the second cell, the atoms of the sheet's lowest plane differ in height by 0.8 Å, so the barriers are means over unlike places", "the sheet is polar, so its ionisation energy and affinity are those of the side that faces the contact; on the free sheet's far side the vacuum level differs from that side's by +1.36 eV, in r²SCAN", "a bond in the sheet has changed by over 10%, so the barriers only say where the free sheet's edges would lie"]}, "run_times": ["starting structure from the learned potential PET-MAD, 2 runs (130 to 148 atoms): 181 to 221 s each on 16 vCPUs (AMD EPYC).", "r²SCAN+rVV10 relaxation in our DFT code, 2 runs (130 to 148 atoms): 717 to 1,697 s each on 60 vCPUs (AMD EPYC).", "r²SCAN+rVV10 single point in our DFT code, 2 runs (130 to 148 atoms): 300 to 391 s each on 60 vCPUs (AMD EPYC).", "r²SCAN+rVV10 single points on the whole and its two parts in our DFT code, 2 runs (130 to 148 atoms): 523 to 949 s each on 60 vCPUs (AMD EPYC)."]}